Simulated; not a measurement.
{"series": "A dangling bond takes a halogen from a molecule (the etchant: CF₄; the atom's end groups: none; the atom's bonds to the solid: 3)", "what_changes": "the surface and its site", "about": "These values are gathered from the members' own records, and the series may have further members that aren't given here. A pair of members is compared in the methods that have both. The methods disagree on it if two put it in opposite orders, each by more than any stated margin, and it's otherwise too close to tell if one is within that margin. Signs are counted likewise. A percentage is null where the mean size is within the margin. Agreement between methods doesn't show that they're right.", "quantities": [{"quantity": "the barrier from the lowest earlier minimum on the surface to the saddle, in eV", "methods_and_checks": ["Plane-wave PAW DFT on slabs in the DFT code, with no zero-point terms. A learned potential proposed the structures, r²SCAN+rVV10 converged them, and any other method is a single point on those. For five abstractions of H from silanes and germane by H or Br atoms in the gas, whose measured activation energies are 0.03 to 0.22 eV, r²SCAN+rVV10 and HSE06-D3(BJ) gave no barrier, and CCSD(T) on r²SCAN+rVV10's paths was 67% too low, so all missed our mark. RPBE has no dispersion term, so can put a state that dispersion binds, as it does a large adsorbed molecule, far too high. The methods' agreement is therefore also counted without it. A value “on a cluster” is a hybrid's on the slab, corrected to the named method on a cluster that is cut from it, and so isn't independent of that hybrid's."], "members": [{"member": "Si(100)-(2×1), with one F on each dimer atom; site 1; (*Si)₂(*SiF)Si", "note": "Its own record lists a doubt.", "r²SCAN+rVV10": 1.2, "HSE06-D3(BJ)": 1.44, "rev-vdW-DF2": 0.97, "RPBE": 0.99, "ωB97M-V on a cluster": 1.54}, {"member": "Si(111), with one F on each top Si atom; site 1; (*Si)₃Si", "note": "Its own record lists a doubt.", "r²SCAN+rVV10": 1.14, "HSE06-D3(BJ)": 1.41, "rev-vdW-DF2": 0.9, "RPBE": 0.97, "ωB97M-V on a cluster": 1.51}], "agreement": {"margin": 0.03, "all methods but RPBE and ωB97M-V on a cluster": {"on_each_member's_sign": {"agree": 2, "disagree": 0}, "on_each_pair's_order": {"agree": 0, "disagree": 0, "too_close_to_tell": 1}}, "all methods": {"on_each_member's_sign": {"agree": 2, "disagree": 0}, "on_each_pair's_order": {"agree": 0, "disagree": 0, "too_close_to_tell": 1}}, "HSE06-D3(BJ) against r²SCAN+rVV10": {"on_each_member's_sign": {"agree": 2, "disagree": 0}, "on_each_pair's_order": {"agree": 0, "disagree": 0, "too_close_to_tell": 1}, "mean_difference": 0.255, "mean_absolute_difference_as_percent_of_the_mean_size": 21.8, "mean_absolute_difference_in_changes_between_members_as_percent_of_their_mean_size": 50.0}, "rev-vdW-DF2 against r²SCAN+rVV10": {"on_each_member's_sign": {"agree": 2, "disagree": 0}, "on_each_pair's_order": {"agree": 1, "disagree": 0}, "mean_difference": -0.235, "mean_absolute_difference_as_percent_of_the_mean_size": 20.1, "mean_absolute_difference_in_changes_between_members_as_percent_of_their_mean_size": 16.7}, "RPBE against r²SCAN+rVV10": {"on_each_member's_sign": {"agree": 2, "disagree": 0}, "on_each_pair's_order": {"agree": 0, "disagree": 0, "too_close_to_tell": 1}, "mean_difference": -0.19, "mean_absolute_difference_as_percent_of_the_mean_size": 16.2, "mean_absolute_difference_in_changes_between_members_as_percent_of_their_mean_size": 66.7}, "ωB97M-V on a cluster against r²SCAN+rVV10": {"on_each_member's_sign": {"agree": 2, "disagree": 0}, "on_each_pair's_order": {"agree": 0, "disagree": 0, "too_close_to_tell": 1}, "mean_difference": 0.355, "mean_absolute_difference_as_percent_of_the_mean_size": 30.3, "mean_absolute_difference_in_changes_between_members_as_percent_of_their_mean_size": 50.0}}}, {"quantity": "the largest rise on the whole way from the reactants to the products, any desorption included, in eV", "methods_and_checks": ["Plane-wave PAW DFT on slabs in the DFT code, with no zero-point terms. A learned potential proposed the structures, r²SCAN+rVV10 converged them, and any other method is a single point on those. For five abstractions of H from silanes and germane by H or Br atoms in the gas, whose measured activation energies are 0.03 to 0.22 eV, r²SCAN+rVV10 and HSE06-D3(BJ) gave no barrier, and CCSD(T) on r²SCAN+rVV10's paths was 67% too low, so all missed our mark. RPBE has no dispersion term, so can put a state that dispersion binds, as it does a large adsorbed molecule, far too high. The methods' agreement is therefore also counted without it. A value “on a cluster” is a hybrid's on the slab, corrected to the named method on a cluster that is cut from it, and so isn't independent of that hybrid's."], "members": [{"member": "Si(100)-(2×1), with one F on each dimer atom; site 1; (*Si)₂(*SiF)Si", "note": "Its own record lists a doubt.", "r²SCAN+rVV10": 1.2, "HSE06-D3(BJ)": 1.44, "rev-vdW-DF2": 0.97, "RPBE": 1.19, "ωB97M-V on a cluster": 1.54}, {"member": "Si(111), with one F on each top Si atom; site 1; (*Si)₃Si", "note": "Its own record lists a doubt.", "r²SCAN+rVV10": 1.14, "HSE06-D3(BJ)": 1.41, "rev-vdW-DF2": 0.9, "RPBE": 1.1, "ωB97M-V on a cluster": 1.51}], "agreement": {"margin": 0.03, "all methods but RPBE and ωB97M-V on a cluster": {"on_each_member's_sign": {"agree": 2, "disagree": 0}, "on_each_pair's_order": {"agree": 0, "disagree": 0, "too_close_to_tell": 1}}, "all methods": {"on_each_member's_sign": {"agree": 2, "disagree": 0}, "on_each_pair's_order": {"agree": 0, "disagree": 0, "too_close_to_tell": 1}}, "HSE06-D3(BJ) against r²SCAN+rVV10": {"on_each_member's_sign": {"agree": 2, "disagree": 0}, "on_each_pair's_order": {"agree": 0, "disagree": 0, "too_close_to_tell": 1}, "mean_difference": 0.255, "mean_absolute_difference_as_percent_of_the_mean_size": 21.8, "mean_absolute_difference_in_changes_between_members_as_percent_of_their_mean_size": 50.0}, "rev-vdW-DF2 against r²SCAN+rVV10": {"on_each_member's_sign": {"agree": 2, "disagree": 0}, "on_each_pair's_order": {"agree": 1, "disagree": 0}, "mean_difference": -0.235, "mean_absolute_difference_as_percent_of_the_mean_size": 20.1, "mean_absolute_difference_in_changes_between_members_as_percent_of_their_mean_size": 16.7}, "RPBE against r²SCAN+rVV10": {"on_each_member's_sign": {"agree": 2, "disagree": 0}, "on_each_pair's_order": {"agree": 1, "disagree": 0}, "mean_difference": -0.025, "mean_absolute_difference_as_percent_of_the_mean_size": 2.1, "mean_absolute_difference_in_changes_between_members_as_percent_of_their_mean_size": 50.0}, "ωB97M-V on a cluster against r²SCAN+rVV10": {"on_each_member's_sign": {"agree": 2, "disagree": 0}, "on_each_pair's_order": {"agree": 0, "disagree": 0, "too_close_to_tell": 1}, "mean_difference": 0.355, "mean_absolute_difference_as_percent_of_the_mean_size": 30.3, "mean_absolute_difference_in_changes_between_members_as_percent_of_their_mean_size": 50.0}}}, {"quantity": "the saddle's energy from the gas, in eV", "methods_and_checks": ["Plane-wave PAW DFT on slabs in the DFT code, with no zero-point terms. A learned potential proposed the structures, r²SCAN+rVV10 converged them, and any other method is a single point on those. For five abstractions of H from silanes and germane by H or Br atoms in the gas, whose measured activation energies are 0.03 to 0.22 eV, r²SCAN+rVV10 and HSE06-D3(BJ) gave no barrier, and CCSD(T) on r²SCAN+rVV10's paths was 67% too low, so all missed our mark. RPBE has no dispersion term, so can put a state that dispersion binds, as it does a large adsorbed molecule, far too high. The methods' agreement is therefore also counted without it. A value “on a cluster” is a hybrid's on the slab, corrected to the named method on a cluster that is cut from it, and so isn't independent of that hybrid's."], "members": [{"member": "Si(100)-(2×1), with one F on each dimer atom; site 1; (*Si)₂(*SiF)Si", "note": "Its own record lists a doubt.", "r²SCAN+rVV10": 0.94, "HSE06-D3(BJ)": 1.28, "rev-vdW-DF2": 0.79, "RPBE": 1.19, "ωB97M-V on a cluster": 1.38}, {"member": "Si(111), with one F on each top Si atom; site 1; (*Si)₃Si", "note": "Its own record lists a doubt.", "r²SCAN+rVV10": 0.96, "HSE06-D3(BJ)": 1.29, "rev-vdW-DF2": 0.77, "RPBE": 1.1, "ωB97M-V on a cluster": 1.4}], "agreement": {"margin": 0.03, "all methods but RPBE and ωB97M-V on a cluster": {"on_each_member's_sign": {"agree": 2, "disagree": 0}, "on_each_pair's_order": {"agree": 0, "disagree": 0, "too_close_to_tell": 1}}, "all methods": {"on_each_member's_sign": {"agree": 2, "disagree": 0}, "on_each_pair's_order": {"agree": 0, "disagree": 0, "too_close_to_tell": 1}}, "HSE06-D3(BJ) against r²SCAN+rVV10": {"on_each_member's_sign": {"agree": 2, "disagree": 0}, "on_each_pair's_order": {"agree": 0, "disagree": 0, "too_close_to_tell": 1}, "mean_difference": 0.335, "mean_absolute_difference_as_percent_of_the_mean_size": 35.3, "mean_absolute_difference_in_changes_between_members_as_percent_of_their_mean_size": null}, "rev-vdW-DF2 against r²SCAN+rVV10": {"on_each_member's_sign": {"agree": 2, "disagree": 0}, "on_each_pair's_order": {"agree": 0, "disagree": 0, "too_close_to_tell": 1}, "mean_difference": -0.17, "mean_absolute_difference_as_percent_of_the_mean_size": 17.9, "mean_absolute_difference_in_changes_between_members_as_percent_of_their_mean_size": null}, "RPBE against r²SCAN+rVV10": {"on_each_member's_sign": {"agree": 2, "disagree": 0}, "on_each_pair's_order": {"agree": 0, "disagree": 0, "too_close_to_tell": 1}, "mean_difference": 0.195, "mean_absolute_difference_as_percent_of_the_mean_size": 20.5, "mean_absolute_difference_in_changes_between_members_as_percent_of_their_mean_size": null}, "ωB97M-V on a cluster against r²SCAN+rVV10": {"on_each_member's_sign": {"agree": 2, "disagree": 0}, "on_each_pair's_order": {"agree": 0, "disagree": 0, "too_close_to_tell": 1}, "mean_difference": 0.44, "mean_absolute_difference_as_percent_of_the_mean_size": 46.3, "mean_absolute_difference_in_changes_between_members_as_percent_of_their_mean_size": null}}}, {"quantity": "the adsorption energy, in eV", "methods_and_checks": ["Plane-wave PAW DFT on slabs in the DFT code, with no zero-point terms. A learned potential proposed the structures, r²SCAN+rVV10 converged them, and any other method is a single point on those. For five abstractions of H from silanes and germane by H or Br atoms in the gas, whose measured activation energies are 0.03 to 0.22 eV, r²SCAN+rVV10 and HSE06-D3(BJ) gave no barrier, and CCSD(T) on r²SCAN+rVV10's paths was 67% too low, so all missed our mark. RPBE has no dispersion term, so can put a state that dispersion binds, as it does a large adsorbed molecule, far too high. The methods' agreement is therefore also counted without it. A value “on a cluster” is a hybrid's on the slab, corrected to the named method on a cluster that is cut from it, and so isn't independent of that hybrid's."], "members": [{"member": "Si(100)-(2×1), with one F on each dimer atom; site 1; (*Si)₂(*SiF)Si", "note": "Its own record lists a doubt.", "r²SCAN+rVV10": -0.26, "CCSD(T) on a cluster": -0.15, "HSE06-D3(BJ)": -0.16, "rev-vdW-DF2": -0.18, "RPBE": 0.2, "ωB97M-V on a cluster": -0.16}, {"member": "Si(111), with one F on each top Si atom; site 1; (*Si)₃Si", "note": "Its own record lists a doubt.", "r²SCAN+rVV10": -0.18, "CCSD(T) on a cluster": -0.11, "HSE06-D3(BJ)": -0.12, "rev-vdW-DF2": -0.13, "RPBE": 0.13, "ωB97M-V on a cluster": -0.11}], "agreement": {"margin": 0.03, "all methods but CCSD(T) on a cluster and RPBE and ωB97M-V on a cluster": {"on_each_member's_sign": {"agree": 2, "disagree": 0}, "on_each_pair's_order": {"agree": 1, "disagree": 0}}, "all methods": {"on_each_member's_sign": {"agree": 0, "disagree": 2}, "on_each_pair's_order": {"agree": 0, "disagree": 1}}, "HSE06-D3(BJ) against r²SCAN+rVV10": {"on_each_member's_sign": {"agree": 2, "disagree": 0}, "on_each_pair's_order": {"agree": 1, "disagree": 0}, "mean_difference": 0.08, "mean_absolute_difference_as_percent_of_the_mean_size": 36.4, "mean_absolute_difference_in_changes_between_members_as_percent_of_their_mean_size": 50.0}, "rev-vdW-DF2 against r²SCAN+rVV10": {"on_each_member's_sign": {"agree": 2, "disagree": 0}, "on_each_pair's_order": {"agree": 1, "disagree": 0}, "mean_difference": 0.065, "mean_absolute_difference_as_percent_of_the_mean_size": 29.5, "mean_absolute_difference_in_changes_between_members_as_percent_of_their_mean_size": 37.5}, "CCSD(T) on a cluster against r²SCAN+rVV10": {"on_each_member's_sign": {"agree": 2, "disagree": 0}, "on_each_pair's_order": {"agree": 1, "disagree": 0}, "mean_difference": 0.09, "mean_absolute_difference_as_percent_of_the_mean_size": 40.9, "mean_absolute_difference_in_changes_between_members_as_percent_of_their_mean_size": 50.0}, "RPBE against r²SCAN+rVV10": {"on_each_member's_sign": {"agree": 0, "disagree": 2}, "on_each_pair's_order": {"agree": 0, "disagree": 1}, "mean_difference": 0.385, "mean_absolute_difference_as_percent_of_the_mean_size": 175.0, "mean_absolute_difference_in_changes_between_members_as_percent_of_their_mean_size": 187.5}, "ωB97M-V on a cluster against r²SCAN+rVV10": {"on_each_member's_sign": {"agree": 2, "disagree": 0}, "on_each_pair's_order": {"agree": 1, "disagree": 0}, "mean_difference": 0.085, "mean_absolute_difference_as_percent_of_the_mean_size": 38.6, "mean_absolute_difference_in_changes_between_members_as_percent_of_their_mean_size": 37.5}}}, {"quantity": "the reaction energy, in eV", "methods_and_checks": ["Plane-wave PAW DFT on slabs in the DFT code, with no zero-point terms. A learned potential proposed the structures, r²SCAN+rVV10 converged them, and any other method is a single point on those. For five abstractions of H from silanes and germane by H or Br atoms in the gas, whose measured activation energies are 0.03 to 0.22 eV, r²SCAN+rVV10 and HSE06-D3(BJ) gave no barrier, and CCSD(T) on r²SCAN+rVV10's paths was 67% too low, so all missed our mark. RPBE has no dispersion term, so can put a state that dispersion binds, as it does a large adsorbed molecule, far too high. The methods' agreement is therefore also counted without it. A value “on a cluster” is a hybrid's on the slab, corrected to the named method on a cluster that is cut from it, and so isn't independent of that hybrid's."], "members": [{"member": "Si(100)-(2×1), with one F on each dimer atom; site 1; (*Si)₂(*SiF)Si", "note": "Its own record lists a doubt.", "r²SCAN+rVV10": -0.19, "CCSD(T) on a cluster": -0.11, "HSE06-D3(BJ)": -0.04, "rev-vdW-DF2": -0.15, "RPBE": -0.18, "ωB97M-V on a cluster": -0.1}, {"member": "Si(111), with one F on each top Si atom; site 1; (*Si)₃Si", "note": "Its own record lists a doubt.", "r²SCAN+rVV10": -0.2, "CCSD(T) on a cluster": -0.11, "HSE06-D3(BJ)": -0.04, "rev-vdW-DF2": -0.17, "RPBE": -0.18, "ωB97M-V on a cluster": -0.1}], "agreement": {"margin": 0.03, "all methods but CCSD(T) on a cluster and RPBE and ωB97M-V on a cluster": {"on_each_member's_sign": {"agree": 2, "disagree": 0}, "on_each_pair's_order": {"agree": 0, "disagree": 0, "too_close_to_tell": 1}}, "all methods": {"on_each_member's_sign": {"agree": 2, "disagree": 0}, "on_each_pair's_order": {"agree": 0, "disagree": 0, "too_close_to_tell": 1}}, "HSE06-D3(BJ) against r²SCAN+rVV10": {"on_each_member's_sign": {"agree": 2, "disagree": 0}, "on_each_pair's_order": {"agree": 0, "disagree": 0, "too_close_to_tell": 1}, "mean_difference": 0.155, "mean_absolute_difference_as_percent_of_the_mean_size": 79.5, "mean_absolute_difference_in_changes_between_members_as_percent_of_their_mean_size": null}, "rev-vdW-DF2 against r²SCAN+rVV10": {"on_each_member's_sign": {"agree": 2, "disagree": 0}, "on_each_pair's_order": {"agree": 0, "disagree": 0, "too_close_to_tell": 1}, "mean_difference": 0.035, "mean_absolute_difference_as_percent_of_the_mean_size": 17.9, "mean_absolute_difference_in_changes_between_members_as_percent_of_their_mean_size": null}, "CCSD(T) on a cluster against r²SCAN+rVV10": {"on_each_member's_sign": {"agree": 2, "disagree": 0}, "on_each_pair's_order": {"agree": 0, "disagree": 0, "too_close_to_tell": 1}, "mean_difference": 0.085, "mean_absolute_difference_as_percent_of_the_mean_size": 43.6, "mean_absolute_difference_in_changes_between_members_as_percent_of_their_mean_size": null}, "RPBE against r²SCAN+rVV10": {"on_each_member's_sign": {"agree": 2, "disagree": 0}, "on_each_pair's_order": {"agree": 0, "disagree": 0, "too_close_to_tell": 1}, "mean_difference": 0.015, "mean_absolute_difference_as_percent_of_the_mean_size": 7.7, "mean_absolute_difference_in_changes_between_members_as_percent_of_their_mean_size": null}, "ωB97M-V on a cluster against r²SCAN+rVV10": {"on_each_member's_sign": {"agree": 2, "disagree": 0}, "on_each_pair's_order": {"agree": 0, "disagree": 0, "too_close_to_tell": 1}, "mean_difference": 0.095, "mean_absolute_difference_as_percent_of_the_mean_size": 48.7, "mean_absolute_difference_in_changes_between_members_as_percent_of_their_mean_size": null}}}]}